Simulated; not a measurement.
{"formula": "CaCo2O4", "space_group": "Pnma", "property": "point defect", "of": {"defect": "Cl on O's site", "site": ["O", "4c", 0.3026, 0.25, 0.8453]}, "method": {"name": "r²SCAN supercell at one k-point, searched from several starting structures in PBEsol, relaxed in VASP, given its energies by single points in our DFT code, corrected for its size, and set against HSE06's band edges", "program": "VASP 6.6.1 for the supercells' structures, with our DFT code for their energies, our DFT code for the band edges and the permittivity, and pydefect 0.10.1 for the correction", "known_error": "Twenty donors' levels were 0.15 eV from measured ones on average, but the seven deeper than 0.1 eV were 0.4 off and the worst 1.4; formation energies were 0.5 eV off for Schottky and Frenkel pairs, nearly all in halides, and a like calculation of neutral oxygen vacancies was 0.8 eV off. All those tests but the oxygen vacancies' had VASP's energies for the supercells, and not our DFT code's. The cells weren't relaxed again in our DFT code, which would usually change the energies only slightly. A capture's relaxation and emission peak are more sensitive to that."}, "notes": ["Cl₂ and O₂ are taken as no richer than at 1000 K and 1 bar, and all else is at 0 K.", "Only the nearest neighbours are listed, so longer bonds may be left out. The host's Co may turn high-spin beside a defect, which wasn't sought, so lower states may have been missed. HSE06 may make the gap of a non-magnetic compound of Co far too wide, as it does pyrite's by over 1 eV, so levels may lie nearer one edge or both than is given. The edges' error also passes into the formation energies of charged states, and of those with a shallow or localised carrier.", "The remaining notes are on the crystal's structure and ground state.", "A real form can lie above another if it is made at high pressure or temperature. DFT can also misrank two forms, as r²SCAN puts rutile above anatase, and hcp Co above bcc.", "The gap in r²SCAN is typically 20 to 30% too narrow, by our tests."], "caution": "Some of these results are doubtful; see the notes after them.", "values": {"host_band_gap_eV": 3.56, "stable_charges": [1, 0], "further_charges_may_be_stable": true, "transition_levels": [{"charges": "+1/0", "above_valence_band_eV": 2.44, "below_conduction_band_eV": 1.11}], "formation_energy_with_fermi_level_at_valence_band_top_eV": {"+1": 1.22, "0": 3.67}, "formation_energy_with_fermi_level_in_mid_gap_eV": 3.0, "growth_for_these_energies": {"favours_the_defect": "most", "chemical_potentials_from_elements_at_0_K_eV": {"Cl": -1.76, "O": -1.66}, "in_equilibrium_with": ["solid CaO from the Materials Project", "solid Co₃O₄ from the Materials Project", "solid Ca₄OCl₆ from the Materials Project"]}, "unpaired_electrons": {"+1": 0, "0": 1}, "capture_of_a_carrier": {"charge_before": 0, "captures": "hole", "zero_phonon_line_eV": 2.45, "relaxation_energy_eV": 0.29, "mean_phonon_energy_meV": 56, "huang_rhys_factor": null, "classical_barrier_to_nonradiative_capture_eV": null, "emission_peak_if_radiative_eV": 2.16, "emission_width_at_300_K_eV": 0.33}}, "structure": {"cell": {"a": 8.763, "b": 2.899, "c": 10.244}, "sites": [["Ca", "4c", 0.2385, 0.25, 0.1638], ["Co", "4c", 0.056, 0.25, 0.3883], ["Co", "4c", 0.0844, 0.25, 0.9024], ["O", "4c", 0.0804, 0.25, 0.5719], ["O", "4c", 0.3026, 0.25, 0.8453], ["O", "4c", 0.3862, 0.25, 0.5235], ["O", "4c", 0.4681, 0.25, 0.288]], "relaxed_in": "r²SCAN", "starting_structure": "a calculated one from the Materials Project"}, "ground_state": {"method": "r²SCAN", "program": "our DFT code", "energy_above_hull_meV_per_atom": 34, "magnetic_order": "none"}, "notes_on_the_results": {"notes": ["Charges from +1 to −1 were calculated, in a supercell of 112 atoms whose images lie 10.5 Å apart. There, at one mean-value k-point, away from Γ, VASP relaxed twelve defect structures with PBEsol, and then, with r²SCAN, the best at each charge that the defect held. A relaxation stops, often at its first step in the second functional, once it is predicted to gain under 4 meV more in the first or 8 meV in the second, and that gain is counted. One that runs out of steps may have up to 50 meV left. The size correction (after Kumagai and Oba) uses a static permittivity of 11.4 to 11.6 by axis. Of three sites it is on the one that is lowest at a charge of +1, by 0.90 and 0.98 eV in PBEsol. Its other charges were started only there, and on another site its levels may differ. Of the four sites that O has, only three were calculated.", "Aligned by the mean electrostatic potential, HSE06's valence-band top lies 1.53 eV below r²SCAN's, and its conduction-band bottom 0.79 eV above r²SCAN's, whose gap is 1.23 eV with the supercell's settings. Unless it is said below, a deep level stays put while those edges move, so its depth changes by that edge's shift.", "The formation energies and levels are from single points in our DFT code with r²SCAN, at the same k-point, on the structures that VASP relaxed: the perfect cell's and the defect's at charges of +1 and 0. The elements' energies are our DFT code's too, as the chemical potentials are. The structures, the spins, the orbitals that decide which states count and the relaxation that follows a capture are VASP's. So are r²SCAN's own gap and band edges above.", "At a charge of +1, it has 3 Co at 2.13 Å and 2 Ca at 2.59 Å, where O had 3 Co at 1.96 to 2.00 Å and 2 Ca at 2.38 Å. At a charge of 0, with one unpaired electron and 69% of the atoms' spin on two Co, it has 3 Co at 2.11 to 2.16 Å and 2 Ca at 2.60 Å, where O had 3 Co at 1.96 to 2.00 Å and 2 Ca at 2.38 Å.", "At a charge of 0 the defect can capture a hole from the valence-band top, which frees 2.45 eV. The atoms then move, by 1.0 amu^½ Å in mass-weighted distance, and give 0.29 eV to phonons, so the emission peaks at 2.16 eV. Of that relaxation, 0.09 eV is the correction for the cell's size, mostly for the ions' polarisation beyond it. The motion and its forces are only those within the cell. By the forces that set off that motion, the phonons' mean energy is 56 meV. That makes the band 0.30 eV wide at half its height in the cold, and 0.33 eV at 300 K. The classical barrier to capture and the Huang–Rhys factor are too sensitive to the small forces that were left on the initial structure to be given. Any error in HSE06's gap passes into these energies. Stiff modes rule the phonons' mean energy, so a Huang–Rhys factor made from it would be a lower bound. In our tests in GaN, this method's emission peaks were 0.15 to 0.9 eV too low.", "At a charge of −1 the extra electrons spread widely from each of the search's usual starting structures that settled in PBEsol, whose conduction band lies too low. So four distorted starting structures were relaxed again at a k-point where that band lies 0.07 eV higher. None gave a settled structure with those electrons localised in the gap. A DX centre isn't ruled out.", "The remaining notes are on the crystal's structure and ground state.", "The crystal lies 34 meV per atom above another structure of this formula, one from the Materials Project in space group Pmmn."]}, "run_times": {"this_property": ["Our DFT code, r²SCAN single point (28 atoms, 40 k-points): 13 s on 4 vCPUs (AMD EPYC).", "Our DFT code, HSE06 single point with band energies (28 atoms, 81 k-points, bands at 4 k-points): 5.1 min on 16 vCPUs (AMD EPYC).", "Our DFT code, r²SCAN single point with band energies (28 atoms, 108 k-points, bands at 4 k-points): 30 s on 4 vCPUs (AMD EPYC).", "Our DFT code, r²SCAN DFPT Γ-point phonons, permittivity and Born charges with their ground state (28 atoms, 108 k-points, further k-points of its own for the field's response): 1.9 min on 16 vCPUs (AMD EPYC).", "pydefect, finite-size charge corrections, 13 runs: 2 to 4 s each on 4 vCPUs (AMD EPYC), summing to 40 s.", "Our DFT code, r²SCAN single point, 3 runs (112 atoms, 1 k-point): from 50 s to 31 min (spin-polarised) on 4 vCPUs (Intel Xeon), summing to 33 min.", "Its runs, timed or not, include those on the perfect crystal, and any on an element, but not those behind its hull of competing phases."]}}